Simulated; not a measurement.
{"formula": "Fe2TeS3", "space_group": "Pm", "property": "magnetic moments under pressure", "method": {"name": "r²SCAN, from cells of slightly less and more volume with the shape and atoms relaxed, at 0 K", "program": "dft", "known_error": "In our tests of r²SCAN on three strongly magnetic metals, the net moment's fall with pressure was within 12% of the measured one in two of them, but three times too small in YFe₂, and in 29 crystals whose d ln m/d ln V was 1 or more, another meta-GGA found no magnetic order in half, and typically differed by a factor of two in the rest."}, "notes": ["The values leave out spin–orbit coupling.", "The remaining notes are on the crystal's structure and ground state.", "Without a U, r²SCAN can turn an insulating sulfide or selenide with moments into a metal, as r²SCAN did GaV₄S₈ in our tests, though most such metals had no gap in HSE06 either.", "r²SCAN can give a metal moments that are too large, or that the real one lacks, and can choose the wrong order."], "structure": {"cell": {"a": 5.37, "b": 3.435, "c": 6.37, "beta": 102.45}, "sites": [["Fe", "1a", 0, 0, 0], ["Fe", "1b", 0.4374, 0.5, 0.5513], ["Te", "1a", 0.767, 0, 0.3899], ["S", "1a", 0.1687, 0, 0.661], ["S", "1b", 0.2548, 0.5, 0.1836], ["S", "1b", 0.7105, 0.5, 0.875]], "relaxed_in": "r²SCAN", "starting_structure": "a calculated one from the Open Quantum Materials Database"}, "values": {"log_moment_slope_with_log_volume": 0.6, "hydrostatic_bulk_modulus_GPa": 55.4}, "ground_state": {"method": "r²SCAN", "program": "dft", "energy_above_hull_meV_per_atom": 156, "magnetic_order": "ferrimagnetic"}, "notes_on_the_results": {"notes": ["With 2% less and more volume (steps of 0.02 in ln V), and the shape and atoms relaxed, in the same magnetic order, the pressure changes by +1.16 and −1.06 GPa, which is a bulk modulus of 55.4 GPa. Each 1% of volume changes a by 0.33%, b by 0.31% and c by 0.43%, and the angles too.", "The integral of the spin density's size, which is 1.24 μB per atom, changes by −1.24% when squeezed and by +1.16% when stretched, so d ln m/d ln V is 0.60. The net moment changes by +0.006 and −0.007 μB per formula unit."]}, "run_times": {"this_property": ["r²SCAN relaxation in a fixed cell, 9 runs (6 atoms, 756 k-points, spin-polarised): from 31 s (4 steps) to 64 s (5 steps) on 16 vCPUs (AMD EPYC), summing to 7.3 min."]}}